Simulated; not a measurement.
{"formula": "TiS3", "space_group": "P2_1/m", "property": "the optical frequencies, with the atoms that move in each", "method": {"name": "lattice dynamics at Γ, starting from the crystal as relaxed in PBE", "program": "our DFT code", "run_in": "PBE", "as_run": ["Our DFT code calculated the vibrations at Γ by perturbation theory in PBE, for the relaxed crystal."], "in_general": "The harmonic frequencies at the zone centre of the primitive cell are calculated in the ground state's own method and magnetic order, for a metal or an insulator. They leave out the longitudinal shift, anharmonicity and the rest of the zone, so they can't show that a crystal is stable. Against 15 or more crystals' measurements, r²SCAN's and HSE06's highest frequency was typically 2 or 3% off, more if soft. Our DFT code gives the force constants, or VASP the forces on displaced atoms, from which our own scripts take them. The scripts impose the crystal's symmetry and the acoustic sum rule, and find the modes."}, "notes": ["Our DFT code calculated the vibrations at Γ by perturbation theory in PBE, for the relaxed crystal."], "structure": {"cell": {"a": 5.032, "b": 3.418, "c": 9.708, "beta": 94.64}, "sites": [["Ti", "2e", 0.2284, 0.25, 0.3616], ["S", "2e", -0.0005, 0.25, 0.7939], ["S", "2e", 0.5917, 0.25, 0.7935], ["S", "2e", 0.7429, 0.25, 0.4546]], "relaxed_in": "PBE", "starting_structure": "a measured one from the Crystallography Open Database"}, "values": {"lowest_optical_vibration_at_Γ_in_cm⁻¹": 71, "highest_vibration_at_Γ_without_the_longitudinal_shift_in_cm⁻¹": 546}, "notes_on_the_results": {"notes": ["Optical vibrations at Γ in cm⁻¹, each with the element that has the largest share of its kinetic energy: 71 (94% S), 74 (100% S), 82 (93% S), 83 (100% S), 107 (72% S), 113 (60% S), 155 (73% S), 193 (94% S), 196 (99% S), 201 (100% S), 254 (67% Ti), 254 (66% Ti), 269 (100% S), 285 (86% S), 290 (78% S), 292 (53% Ti), 317 (59% Ti), 351 (51% S), 384 (51% Ti), 543 (98% S), 546 (97% S). In a polar crystal these are the transverse frequencies.", "Each element's frequency in cm⁻¹, if one of its atoms moved in every primitive cell, all in step, with the other atoms held, as a root mean square over sites and directions: Ti 254 and S 260. That leaves out the forces between an atom and its own copies, the nearest 3.4 Å away, so an atom that moved alone could be far faster. The root mean square of all the frequencies at Γ, with the three acoustic ones as zero, is 259 cm⁻¹."]}, "run_times": {"this_calculation": ["Our DFT code, PBE DFPT Γ-point phonons with their ground state (8 atoms, 240 k-points): 95 s on 16 vCPUs (Intel Xeon)."]}}